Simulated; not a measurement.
{"formula": "Ge2ClF4", "space_group": "P1", "property": "effective masses", "method": {"name": "r²SCAN without spin–orbit coupling or phonons, as the bare bands' conductivity masses, averaged over each edge's carriers at 300 K", "program": "The DFT code and BoltzTraP2 26.3.1", "known_error": "We have no test on bands as narrow as its holes', whose masses depend strongly on the functional, and whose real carriers often hop as small polarons, while in our tests the electrons' masses of 12 semiconductors were 8% off HSE06's."}, "notes": ["A carrier's mass is the harmonic mean over directions.", "The distance to the next band is the least at one k-point, among the states within 0.1 eV of the edge.", "Coordinates of k are in the reciprocal axes of the conventional cell.", "The remaining notes are on the crystal's structure and ground state.", "The gap of a halide in r²SCAN is typically 25 to 35% too narrow, by our tests."], "structure": {"cell": {"a": 6.626, "b": 6.546, "c": 7.071, "alpha": 73.55, "beta": 88.97, "gamma": 64.3}, "sites": [["Ge", "1a", 0, 0, 0], ["Ge", "1a", 0.1576, 0.9676, 0.5189], ["Ge", "1a", 0.4054, 0.2816, 0.6837], ["Ge", "1a", 0.7202, 0.6762, 0.4247], ["Cl", "1a", 0.6777, 0.3571, 0.9049], ["Cl", "1a", 0.7761, 0.7795, 0.0698], ["F", "1a", 0.0977, 0.274, 0.4738], ["F", "1a", 0.2128, 0.3, 0.8628], ["F", "1a", 0.2225, 0.6502, 0.5656], ["F", "1a", 0.3682, 0.8802, 0.7151], ["F", "1a", 0.3735, 0.9319, 0.3472], ["F", "1a", 0.6234, 0.4769, 0.3888], ["F", "1a", 0.95, 0.9895, 0.6929], ["F", "1a", 0.9539, 0.0382, 0.3205]], "relaxed_in": "r²SCAN", "starting_structure": "a calculated one from the Alexandria database"}, "values": {"electron_mass_mₑ": 1.1, "electron_masses_by_direction_mₑ": {"along c": 0.63, "at 19° from the normal to the ac plane": 0.95, "at 19° from a": 7.4}, "electron_density_of_states_mass_mₑ": 1.6, "effective_density_of_conduction_states_at_300_K_per_cm3": 5.2e+19, "conduction_bottom_at": "zone-boundary point k = (0, 0.5, 0.5)", "distance_to_the_next_conduction_band_eV": 0.73, "hole_mass_mₑ": 5.6, "hole_masses_by_direction_mₑ": {"at 18° from b": 2.7, "at 15° from c": 7.8, "at 16° from the normal to the bc plane": 31}, "hole_density_of_states_mass_mₑ": 7.8, "effective_density_of_valence_states_at_300_K_per_cm3": 5.5e+20, "valence_top_at": "Γ", "distance_to_the_next_valence_band_eV": 0.12}, "ground_state": {"method": "r²SCAN", "program": "dft", "energy_above_hull_meV_per_atom": 45, "magnetic_order": "none"}, "run_times": {"this_property": ["r²SCAN single point with band energies, 5 runs (14 atoms, 48 k-points): from 19 s (bands at 261 k-points) to 30 s (bands at 320 k-points) on 16 vCPUs (Intel Xeon), summing to 2.0 min.", "r²SCAN single point with band energies (14 atoms, 48 k-points, bands at 1 k-point): 17 s on 4 vCPUs (Intel Xeon).", "BoltzTraP2, band interpolation and Boltzmann transport (14 atoms, 4 bands, 625 irreducible k-points): 8 s on 4 vCPUs (AMD EPYC).", "Together these used 33 vCPU-minutes."]}}